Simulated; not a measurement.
{"formula": "Mg4Mo3O12", "space_group": "Pnma", "property": "vacancy", "of": {"defect": "Mo vacancy", "charge": 0}, "method": {"name": "r²SCAN+U (U = 2.7 eV on Mo) supercell, relaxed in a fixed cell", "program": "dft", "known_error": ""}, "notes": ["Only the neutral defect was calculated, though in a crystal with a gap a charged one may cost less.", "An element's sites are numbered in the order in which the structure lists them.", "The remaining notes are on the crystal's structure and ground state.", "The gap in r²SCAN+U may be too narrow, but a U on Mo or W can also open a gap in a crystal that is really a metal.", "r²SCAN+U can choose the wrong magnetic order, or give one to a crystal that really has none.", "A U can give moments to a compound with one d electron that really has none, as it does the metal SrVO₃, and VO₂, whose ions really pair."], "values": {"formation_energy_with_its_atom_put_in_its_element_eV": null, "element_as": null, "change_of_net_moment_muB": null}, "structure": {"cell": {"a": 5.145, "b": 10.599, "c": 17.074}, "sites": [["Mg", "4c", 0.0766, 0.25, 0.2495], ["Mg", "4c", 0.2775, 0.25, 0.6969], ["Mg", "8d", 0.2379, 0.0709, 0.5264], ["Mo", "4c", 0.2736, 0.25, 0.0548], ["Mo", "8d", 0.2163, 0.0343, 0.8329], ["O", "4c", 0.0611, 0.25, 0.5052], ["O", "4c", 0.3356, 0.25, 0.156], ["O", "8d", 0.0229, 0.6245, 0.2764], ["O", "8d", 0.0434, 0.623, 0.1201], ["O", "8d", 0.0815, 0.1154, 0.0362], ["O", "8d", 0.0838, 0.0045, 0.4227], ["O", "8d", 0.1757, 0.6215, 0.7916]], "relaxed_in": "r²SCAN+U (U = 2.7 eV on Mo)", "starting_structure": "a calculated one from the Materials Project"}, "ground_state": {"method": "r²SCAN+U", "program": "dft", "energy_above_hull_meV_per_atom": 58, "magnetic_order": "antiferromagnetic"}, "notes_on_the_results": {"notes": ["Its energy isn't settled. Of the 107 atoms over 5.1 Å away, it moves 2 by more than the 0.5 Å that is allowed. The largest such move is Mg's 0.57 Å, so the supercell may be too small for it, or the crystal unstable. With the atom put back, the supercell doesn't return to the crystal's state, but stays 0.56 eV above it. It changes how the orbitals are filled over 5.1 Å away, so the supercell has left the crystal's state. In a supercell of 152 atoms that repeats every 10.3 Å, the calculation gave 3.03 eV for the vacancy on Mo2, against Mo's fitted energy. Relaxed again without the vacancy, the supercell stays 0.56 eV above the undistorted crystal, so the vacancy is set against the undistorted one, with only 0.05 eV taken off for that. A lone vacancy's energy in this crystal may be very different, so nothing here counts as a value. A learned potential (PET-OMat) gave DFT its first guess. Five further starting structures for DFT, on one of the sites, had a new bond or two between the vacancy's anions, or one anion moved into the empty site. Those gave no clearly lower form."]}, "run_times": {"this_property": ["Choice of a supercell: 2 s on 16 vCPUs (AMD EPYC).", "The learned potential PET-OMat, relaxations of a supercell with a vacancy (151 atoms, 2 defect positions): 10 min on 16 vCPUs (Intel Xeon).", "r²SCAN+U relaxation in a fixed cell, 20 runs (4 k-points, spin-polarised): from 3.1 min (151 atoms, 5 steps) to 27 min (151 atoms, 44 steps) on 16 vCPUs, summing to 3.7 h.", "r²SCAN+U single point, 2 runs (76 atoms, spin-polarised): 2.2 min (8 k-points) and 3.3 min (16 k-points) on 4 vCPUs.", "r²SCAN+U relaxation in a fixed cell, unconverged, 2 runs (151 atoms, 4 k-points, spin-polarised): 41 min (61 steps) and 51 min (62 steps) on 16 vCPUs (AMD EPYC).", "r²SCAN+U single point, 3 runs (8 k-points, spin-polarised): from 2.0 min (151 atoms) to 3.5 min (152 atoms) on 16 vCPUs (AMD EPYC), summing to 8.2 min.", "Together these used 89 vCPU-hours.", "Its runs, timed or not, include those on the perfect crystal, but not any shared ones behind its element's energy."]}}